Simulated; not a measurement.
{"formula": "Ti4Nb2C3Sb3", "space_group": "C2/c", "property": "Mössbauer parameters", "of": {"nucleus": "121Sb"}, "method": {"name": "r²SCAN", "program": "dft", "known_error": "In our tests its isomer shifts missed 16 measured ones by 0.5 mm/s on average, and its quadrupole couplings missed 83 measured ones of various elements, three of them Sb's, by 10% in the median."}, "notes": ["The parameters are for atoms at rest. Velocities are for the γ ray of 37.13 keV. The coupling is eQVzz, for the ground level's tabulated quadrupole moment Q of −543 mb (Stone, IAEA, INDC(NDS)-0833, 2021). A site's number counts its element's sites in the structure's order.", "The isomer shift is against InSb, from the density at the nucleus by a straight line that is fitted to the measured shifts of 16 sites. In our tests that line put InSb itself at +0.47 mm/s, and not at zero. How well it ranks similar crystals hasn't been tested.", "Spin–orbit coupling is left out, which can move the gradients at and beside Sb. In our tests it moved some heavy elements' by next to nothing, and Bi's in Bi₂Se₃ by over half."], "structure": {"cell": {"a": 9.905, "b": 5.73, "c": 13.339, "beta": 104.33}, "sites": [["Ti", "8f", 0.1109, 0.082, 0.083], ["Ti", "8f", 0.2217, 0.0841, 0.4171], ["Nb", "8f", 0.056, 0.4164, 0.9169], ["C", "4c", 0.25, 0.25, 0], ["C", "8f", 0.0857, 0.243, 0.5001], ["Sb", "4e", 0, 0.9229, 0.25], ["Sb", "8f", 0.1701, 0.4131, 0.2502]], "relaxed_in": "r²SCAN", "starting_structure": "a calculated one from the Open Quantum Materials Database"}, "values": {"sites": {"Sb1": {"isomer_shift_mm_per_s": 0.31, "quadrupole_coupling_mm_per_s": 9.54, "Vzz_1e21_V_per_m2": -21.8, "asymmetry": 0.23, "Vzz_axis": "at 41° to its shortest bond (to Ti)"}, "Sb2": {"isomer_shift_mm_per_s": 0.25, "quadrupole_coupling_mm_per_s": 9.79, "Vzz_1e21_V_per_m2": -22.3, "asymmetry": 0.2, "Vzz_axis": "at 41° to its shortest bond (to Ti)"}}, "mean_isomer_shift_mm_per_s": 0.27}, "ground_state": {"method": "r²SCAN", "program": "dft", "energy_above_hull_meV_per_atom": 20, "magnetic_order": "none"}, "notes_on_the_results": {"notes": ["By Löwdin's projections, Sb1's valence shell holds 1.59 s and 3.59 p electrons, of which the p orbital along the axis of Vzz holds 1.35 electrons, and the two across it 1.12 each on average; Sb2's valence shell holds 1.60 s and 3.59 p electrons, of which the p orbital along the axis of Vzz holds 1.35 electrons, and the two across it 1.12 each on average. These counts move charge from anions to cations, so they compare only between sites with like neighbours, and to about 0.03 electron. In our tests such counts followed large changes of a gradient, but not always those of about 10%. In a few test crystals an s electron was worth about −19 mm/s of shift, and a p electron +1."]}, "run_times": {"this_property": ["r²SCAN single point with electric field gradients, 2 runs (24 atoms): 21 s (300 k-points) and 26 s (576 k-points) on 16 vCPUs (AMD EPYC).", "r²SCAN single point (24 atoms, 300 k-points): 38 s on 16 vCPUs (AMD EPYC).", "Together these used 23 vCPU-minutes."]}}